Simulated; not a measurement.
{"material": "amorphous SiO₂/largely crystalline HfO₂ with an oxide layer of Y, at 10.9×10¹⁴ cations/cm²", "family": "thinner and thicker dipole layers between amorphous silica and largely crystalline hafnia", "design": {"dopant": "Y", "codopant": null, "share": 50, "cations": 12}, "added_cations_1e14_per_cm2": {"Y": 10.88}, "method": "Learned potentials made this structure. NEP89 quenched the two films, and PET-MAD relaxed them, and then, with every mass set to 25 u, melted the middle of the stack at 5000 K, held it at 3200 K for 4.5 ps, cooled it to 1400 K in 9 ps and then to 100 K, and relaxed it. r²SCAN at 500 eV (PAW, Γ point, dipole correction) then relaxed it for up to 12 steps, towards 0.12 eV/Å. Atoms tagged 0 stayed where the potentials put them, and those tagged 2 moved as one body. The undoped stacks' and crystalline oxides' values were calculated beforehand in the DFT code, with the same PAW files. A threshold shift is the vacuum step of a blank, which is the same stack with a layer of HfO₂, less this stack's. The blank's layer has as many cations as this one. What HSE06 adds to the blank is taken from a blank with eight. No cell was tested for whether bonds still join the silica to the hafnia.", "check_against_measurements": "At this dose the method failed its check. With La, Al and Y, mean shifts from the blank were 0.37 V off, where predicting no shift gives 0.29, though the three came out in the measured order. From the stack with no layer, which wasn't the check's zero, they were 0.20 V off. The measured values were interpolated or scaled from other doses, and the other elements and quantities are unchecked at this one. Measured with Y alone, in other stacks: −0.14 V for 0.1 nm of its oxide, and −0.22 V for 0.7 nm (Zheng et al., IEEE Transactions on Electron Devices, 2022).", "limits": "There is no silicon channel, gate metal or fixed charge, and the layer was put at the interface by hand. The potentials have no explicit long-range electrostatics. PET-MAD's energies favour large dipoles more than r²SCAN's do, so it probably exaggerates differences between layers. The slab's free faces can set its gap. The melt's height is fixed by an assumed volume for each oxide, which the added thickness mostly repeats.", "note": "This is one small glass. Its step scatters from glass to glass by 0.6 to 1.2 V, depending on the layer, so only the mean of many is a prediction. A state's shares are as the DFT code divides it among the atoms, and another division would give other shares.", "zero_of_the_shifts": "The blank only adds HfO₂ to HfO₂, which should shift nothing, yet its vacuum step lies 0.41 ± 0.05 V from that of the stack with no layer, for an unknown cause. So the zero of these shifts is unsure by about that much, and those from the blank were mostly more negative than the measured ones.", "threshold_shift_of_all_cells_V": {"mean": -0.667, "standard_error": 0.079, "cells": 128, "mean_from_the_stack_with_no_layer": -0.257}, "r2SCAN": {"vacuum_step_hafnia_less_silica_eV": -3.661, "slab_gap_eV": 2.108, "highest_filled_state_shares": {"O": 0.96, "Si": 0.04, "Hf": 0.0, "Y": 0.01}, "lowest_empty_state_shares": {"O": 0.39, "Si": 0.0, "Hf": 0.61, "Y": 0.0}, "threshold_shift_V": 2.097, "largest_force_left_eV_per_angstrom": 0.074, "dopants": {"Y": {"effective_coordination_number": 5.55, "oxygen_bond_angstrom": 2.259, "share_of_its_oxygens_on_Si": 0.51, "share_of_its_oxygens_on_Hf": 0.6}}, "Si_O_Si_bridges": 38, "oxygens_on_one_Si": 21, "O_O_bonds": 0}, "structure_from_the_learned_potentials": {"cell_angstrom": [10.5, 10.5, 31.0], "elements": "O O O O O O Si O O O O O Si Si O O Si O O Si O O Si Si O O O Si O Si Si O O O O O Si O O O Si O O Si Si Si O Si Si Si Si Si O O Si Si O O O O O Si O O Si O O O O O O O Hf O Hf Hf O Hf Hf Hf O Hf O O O O O O O Hf Hf O Hf Hf O O O O Hf O O O Hf O O O O Hf O O O O O Hf O O O Hf Hf Hf O Hf O O O Hf Hf O O O O O O O O O O Hf Hf O O O Hf O Y Y O Y O O O Y Y Y O Y O O Y O Y Y O Y O O O O O O Y O O O", "tags": "110111010000111101000011111101010110011010100010111110011111100110000001211121212222122121212111212211212112111221112111122221221122122221211122111111111111111111111111111111", "positions_angstrom": [[7.146, 1.371, 11.366], [1.864, 1.667, 17.087], [5.738, 10.232, 6.452], [4.413, 5.709, 11.196], [9.776, 1.342, 14.557], [3.394, 1.007, 10.924], [6.43, 6.566, 7.681], [2.858, 5.629, 13.254], [1.25, 0.537, 7.566], [0.655, 1.933, 5.445], [3.642, 8.702, 6.891], [6.142, 5.999, 9.202], [5.244, 1.613, 16.059], [5.094, 6.785, 10.18], [9.98, 1.016, 9.147], [8.837, 1.54, 17.548], [0.728, 7.141, 8.082], [5.264, 2.455, 9.738], [9.621, 7.134, 5.535], [8.644, 1.46, 8.42], [10.139, 5.967, 7.839], [3.02, 0.403, 5.773], [3.07, 4.971, 11.74], [6.778, 8.734, 11.939], [3.844, 7.813, 14.779], [8.228, 9.295, 11.449], [7.26, 7.431, 12.845], [8.65, 4.393, 11.823], [0.461, 9.756, 5.34], [2.466, 0.405, 16.192], [0.999, 1.764, 8.602], [1.805, 5.226, 10.796], [2.16, 6.698, 7.429], [0.708, 7.25, 9.69], [7.861, 2.588, 9.23], [4.944, 6.432, 6.966], [1.363, 0.512, 5.949], [7.159, 4.042, 11.178], [6.788, 6.938, 19.817], [7.773, 0.113, 8.194], [3.911, 1.552, 9.448], [8.379, 9.39, 6.023], [5.35, 1.507, 17.721], [7.14, 9.61, 7.08], [4.124, 10.233, 6.83], [3.674, 7.267, 7.602], [0.967, 1.96, 10.525], [10.28, 2.947, 6.43], [0.486, 6.161, 10.89], [3.772, 6.241, 14.406], [0.585, 0.638, 13.832], [6.746, 2.606, 10.447], [9.88, 9.294, 17.14], [0.056, 8.493, 7.486], [9.87, 8.713, 6.034], [2.244, 1.998, 11.539], [6.048, 9.596, 13.099], [0.491, 6.943, 12.268], [3.098, 3.369, 11.888], [3.292, 5.603, 15.894], [8.606, 5.134, 13.286], [9.252, 5.818, 6.483], [8.962, 2.128, 6.968], [5.757, 8.098, 10.843], [9.4, 7.921, 16.384], [9.746, 4.379, 5.839], [3.961, 7.389, 9.197], [6.796, 8.162, 7.744], [7.65, 5.815, 6.888], [4.055, 0.388, 8.324], [0.745, 3.134, 7.746], [2.648, 2.332, 8.842], [5.183, 6.676, 24.13], [7.187, 4.284, 20.229], [6.924, 8.295, 21.489], [5.371, 5.497, 20.212], [5.182, 2.792, 25.603], [6.751, 8.265, 18.034], [3.432, 4.088, 25.233], [3.529, 7.999, 21.463], [1.683, 2.792, 25.606], [6.934, 9.339, 25.231], [10.433, 0.309, 23.845], [6.932, 2.838, 23.649], [5.145, 4.53, 18.345], [5.185, 8.044, 25.601], [5.182, 10.484, 25.655], [5.336, 5.759, 14.35], [3.431, 2.837, 23.648], [10.46, 2.725, 17.772], [3.433, 9.338, 25.231], [5.332, 6.795, 21.962], [6.93, 4.088, 25.233], [0.178, 2.974, 21.472], [4.987, 4.005, 21.465], [2.086, 4.056, 21.092], [3.433, 0.31, 23.841], [4.572, 3.136, 15.987], [8.681, 6.674, 24.131], [10.436, 8.088, 23.644], [1.466, 10.478, 15.022], [10.255, 1.946, 19.814], [10.433, 9.336, 25.232], [1.61, 7.107, 21.909], [3.434, 5.56, 23.844], [10.279, 4.781, 20.757], [5.191, 9.293, 21.46], [1.682, 6.674, 24.129], [3.545, 1.821, 19.764], [3.512, 6.344, 20.148], [0.05, 7.039, 15.72], [8.683, 8.043, 25.602], [8.682, 10.485, 25.66], [6.736, 2.801, 21.557], [8.543, 8.466, 15.088], [0.026, 7.2, 19.827], [10.434, 2.836, 23.651], [8.758, 0.426, 20.383], [10.233, 8.227, 21.589], [3.398, 2.629, 21.565], [8.53, 9.58, 21.909], [5.184, 1.425, 24.13], [3.434, 8.087, 23.646], [1.682, 5.234, 25.656], [5.182, 5.234, 25.658], [5.565, 4.943, 16.179], [1.683, 1.424, 24.133], [8.684, 2.793, 25.606], [4.897, 8.724, 18.586], [1.859, 6.886, 18.085], [8.679, 5.234, 25.659], [6.931, 5.56, 23.843], [10.427, 9.791, 20.31], [6.936, 8.088, 23.645], [1.682, 8.042, 25.6], [6.935, 0.312, 23.843], [1.684, 10.483, 25.658], [1.533, 5.709, 19.937], [10.432, 4.088, 25.235], [7.395, 9.487, 19.628], [5.182, 1.538, 22.003], [8.652, 6.972, 21.871], [8.685, 1.425, 24.134], [10.43, 5.56, 23.845], [1.163, 5.431, 16.41], [8.378, 0.175, 15.87], [1.54, 4.222, 18.366], [9.383, 7.99, 12.991], [2.74, 9.237, 20.217], [9.265, 2.943, 12.321], [6.698, 1.557, 15.395], [1.058, 8.966, 18.656], [4.937, 0.109, 19.689], [9.238, 0.893, 11.373], [10.49, 3.677, 15.976], [8.751, 5.818, 19.568], [9.608, 5.251, 10.793], [9.156, 4.12, 18.307], [3.46, 3.005, 18.0], [2.552, 9.639, 17.195], [8.784, 3.411, 14.538], [6.179, 8.126, 14.6], [3.981, 0.668, 15.621], [3.658, 7.747, 17.07], [5.737, 6.87, 16.846], [6.652, 9.459, 16.508], [7.296, 4.138, 16.217], [8.713, 1.92, 21.929], [8.513, 7.134, 17.542], [10.391, 10.057, 12.864], [7.246, 2.97, 18.178], [1.595, 1.59, 12.999], [6.977, 1.56, 19.986], [1.661, 1.658, 22.05]]}, "structure_after_r2SCAN": {"cell_angstrom": [10.5, 10.5, 31.0], "elements": "O O O O O O Si O O O O O Si Si O O Si O O Si O O Si Si O O O Si O Si Si O O O O O Si O O O Si O O Si Si Si O Si Si Si Si Si O O Si Si O O O O O Si O O Si O O O O O O O Hf O Hf Hf O Hf Hf Hf O Hf O O O O O O O Hf Hf O Hf Hf O O O O Hf O O O Hf O O O O Hf O O O O O Hf O O O Hf Hf Hf O Hf O O O Hf Hf O O O O O O O O O O Hf Hf O O O Hf O Y Y O Y O O O Y Y Y O Y O O Y O Y Y O Y O O O O O O Y O O O", "tags": "110111010000111101000011111101010110011010100010111110011111100110000001211121212222122121212111212211212112111221112111122221221122122221211122111111111111111111111111111111", "positions_angstrom": [[7.187, 1.265, 11.361], [2.038, 1.4, 17.081], [5.738, 10.232, 6.452], [4.432, 5.67, 11.182], [9.975, 1.187, 14.691], [3.409, 0.918, 10.926], [6.43, 6.566, 7.681], [2.968, 5.48, 13.275], [1.25, 0.537, 7.566], [0.655, 1.933, 5.445], [3.642, 8.702, 6.891], [6.142, 5.999, 9.202], [5.42, 1.35, 16.072], [5.093, 6.772, 10.174], [9.991, 1.031, 9.138], [9.018, 1.264, 17.581], [0.728, 7.141, 8.082], [5.269, 2.404, 9.8], [9.621, 7.134, 5.535], [8.644, 1.46, 8.42], [10.139, 5.967, 7.839], [3.02, 0.403, 5.773], [3.119, 4.884, 11.716], [6.883, 8.618, 11.948], [4.085, 7.588, 14.795], [8.311, 9.196, 11.414], [7.418, 7.267, 12.771], [8.692, 4.266, 11.897], [0.461, 9.756, 5.34], [2.629, 0.14, 16.168], [0.999, 1.764, 8.602], [1.85, 5.132, 10.78], [2.16, 6.698, 7.429], [0.695, 7.183, 9.708], [7.859, 2.563, 9.261], [4.944, 6.432, 6.966], [1.363, 0.512, 5.949], [7.194, 3.935, 11.275], [6.998, 6.658, 19.826], [7.773, 0.113, 8.194], [3.914, 1.519, 9.465], [8.379, 9.39, 6.023], [5.544, 1.236, 17.734], [7.14, 9.61, 7.08], [4.124, 10.233, 6.83], [3.674, 7.267, 7.602], [0.967, 1.881, 10.601], [10.28, 2.947, 6.43], [0.527, 6.054, 10.881], [3.958, 6.024, 14.393], [0.727, 0.519, 13.852], [6.76, 2.528, 10.487], [10.027, 9.082, 17.196], [0.056, 8.493, 7.486], [9.87, 8.713, 6.034], [2.281, 1.92, 11.556], [6.279, 9.427, 13.228], [0.583, 6.816, 12.28], [3.152, 3.286, 11.881], [3.505, 5.381, 15.896], [8.676, 4.955, 13.388], [9.252, 5.818, 6.483], [8.962, 2.128, 6.968], [5.765, 8.046, 10.916], [9.615, 7.696, 16.417], [9.746, 4.379, 5.839], [3.961, 7.389, 9.197], [6.796, 8.162, 7.744], [7.65, 5.815, 6.888], [4.055, 0.388, 8.324], [0.745, 3.134, 7.746], [2.634, 2.316, 8.909], [5.402, 6.404, 24.144], [7.395, 4.016, 20.266], [7.135, 8.019, 21.489], [5.588, 5.205, 20.231], [5.401, 2.52, 25.617], [6.951, 7.981, 18.037], [3.651, 3.816, 25.247], [3.735, 7.712, 21.456], [1.902, 2.521, 25.619], [7.153, 9.067, 25.245], [10.652, 0.038, 23.859], [7.151, 2.567, 23.663], [5.315, 4.264, 18.375], [5.404, 7.772, 25.615], [5.401, 10.213, 25.669], [5.511, 5.497, 14.342], [3.65, 2.566, 23.662], [10.641, 2.452, 17.745], [3.652, 9.067, 25.245], [5.567, 6.504, 21.988], [7.149, 3.816, 25.247], [0.404, 2.681, 21.462], [5.193, 3.704, 21.476], [2.32, 3.725, 21.034], [3.652, 0.039, 23.855], [4.738, 2.871, 16.024], [8.9, 6.403, 24.145], [10.655, 7.817, 23.658], [1.642, 10.262, 14.97], [10.476, 1.66, 19.822], [10.652, 9.064, 25.246], [1.82, 6.816, 21.957], [3.653, 5.289, 23.858], [10.51, 4.5, 20.798], [5.395, 8.997, 21.46], [1.901, 6.403, 24.143], [3.78, 1.504, 19.778], [3.728, 6.042, 20.196], [0.356, 6.872, 15.864], [8.902, 7.772, 25.616], [8.901, 10.213, 25.674], [6.952, 2.523, 21.564], [8.779, 8.206, 15.097], [0.247, 6.908, 19.84], [10.652, 2.564, 23.665], [8.972, 0.15, 20.374], [10.461, 7.94, 21.585], [3.619, 2.317, 21.563], [8.741, 9.307, 21.911], [5.403, 1.153, 24.144], [3.653, 7.816, 23.66], [1.901, 4.962, 25.67], [5.401, 4.963, 25.672], [5.717, 4.689, 16.182], [1.902, 1.153, 24.146], [8.903, 2.522, 25.62], [5.089, 8.448, 18.609], [2.119, 6.585, 18.132], [8.898, 4.962, 25.673], [7.15, 5.289, 23.857], [10.611, 9.493, 20.293], [7.155, 7.817, 23.659], [1.901, 7.771, 25.614], [7.154, 0.041, 23.857], [1.902, 10.212, 25.672], [1.762, 5.413, 19.923], [10.651, 3.817, 25.249], [7.563, 9.224, 19.65], [5.412, 1.25, 22.03], [8.874, 6.697, 21.892], [8.904, 1.154, 24.148], [10.649, 5.289, 23.859], [1.383, 5.174, 16.405], [8.553, -0.072, 15.859], [1.722, 3.938, 18.364], [9.518, 7.95, 12.912], [2.872, 8.909, 20.252], [9.311, 2.796, 12.372], [6.882, 1.324, 15.429], [1.242, 8.661, 18.64], [5.227, -0.159, 19.681], [9.29, 0.798, 11.329], [10.636, 3.48, 16.022], [8.969, 5.53, 19.59], [9.649, 5.133, 10.872], [9.34, 3.823, 18.359], [3.644, 2.712, 18.027], [2.702, 9.363, 17.163], [8.913, 3.223, 14.57], [6.409, 7.839, 14.599], [4.161, 0.401, 15.649], [3.864, 7.505, 17.056], [5.947, 6.596, 16.869], [6.853, 9.184, 16.53], [7.454, 3.901, 16.262], [8.934, 1.63, 21.944], [8.723, 6.881, 17.558], [10.471, 10.0, 12.867], [7.432, 2.705, 18.166], [1.713, 1.514, 13.058], [7.184, 1.298, 19.994], [1.882, 1.365, 22.08]]}, "run_times": ["melt and quench of 2 cells with the learned potential PET-MAD, 64 runs (174 atoms): 2,222 to 5,512 s each on 4 vCPUs (AMD EPYC, Intel Xeon).", "r²SCAN relaxation, 128 runs (174 atoms): 111 to 937 s each on 16 vCPUs (AMD EPYC, Intel Xeon).", "HSE06 single point, 4 runs (174 atoms): 446 to 554 s each on 16 vCPUs (AMD EPYC)."]}